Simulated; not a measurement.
{"formula": "SrMg2H6", "space_group": "P4/mmm", "property": "spin–orbit splittings at the band edges", "method": {"name": "r²SCAN with spin–orbit coupling", "program": "dft", "known_error": "In our tests on 11 semiconductors with no atom heavier than tellurium, r²SCAN's split-off energies were typically 5% under the measured ones (in Carrier and Wei, arXiv:cond-mat/0403409), while its gaps are usually too narrow, and its spin splittings have had only one test against measurement (Sakano et al., arXiv:1205.3005)."}, "notes": ["The bands, and so the gap, were made self-consistent with spin–orbit coupling, with no atom moved.", "The crystal has an inversion, which with time reversal keeps every level twofold, so no band's spins are split.", "The remaining notes are on the crystal's structure and ground state.", "The gap in r²SCAN is typically 20 to 30% too narrow, by our tests."], "structure": {"cell": {"a": 3.783, "c": 7.982}, "sites": [["Sr", "1a", 0, 0, 0], ["Mg", "2h", 0.5, 0.5, 0.2744], ["H", "1c", 0.5, 0.5, 0], ["H", "1d", 0.5, 0.5, 0.5], ["H", "4i", 0, 0.5, 0.2137]], "relaxed_in": "r²SCAN", "starting_structure": "a calculated one, made by putting other elements into a structure from the Materials Project or the Crystallography Open Database and relaxing it with the learned potential PET-OMat"}, "values": {"r²SCAN_gap_without_the_coupling_eV": 3.27, "r²SCAN_gap_with_the_coupling_eV": 3.27, "valence_top_at": "X", "conduction_bottom_at": "X", "valence_spin_splitting_meV": 0, "valence_spin_splitting_coefficient_α_eV_Å": 0, "conduction_spin_splitting_meV": 0, "conduction_spin_splitting_coefficient_α_eV_Å": 0}, "ground_state": {"method": "r²SCAN", "program": "dft", "energy_above_hull_meV_per_atom": 2, "magnetic_order": "none"}, "notes_on_the_results": {"notes": ["Without the coupling, neither edge is a threefold level that lies clear of the other bands, so no split-off energy is given."]}, "run_times": {"this_property": ["r²SCAN+SOC single point with band energies (9 atoms, 72 k-points, with a search for the band edges over many further k-points): 4 s on 16 vCPUs (AMD EPYC)."]}}